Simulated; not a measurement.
{"formula": "Co2MoGa", "space_group": "P4/mmm", "property": "magnetic ground state among collinear orders", "method": {"name": "r²SCAN", "program": "dft", "known_error": "On metals of V to Ni other than oxides and halides in our tests, it told rightly whether a magnet has a net moment or is an antiferromagnet in 82 of 96, made strong magnets' net moments 14% too large on average, and gave moments to 13 of 22 that have no magnetic order. Its competing phases and elements may have used any of our builds. Put on one zero, their energies agreed within 0.13 meV per atom in nine of ten, but about one magnetic run in fifty ended in another state."}, "notes": ["The moments are spins alone, and a site's is that within a sphere whose radius is about 0.4 of its atom's shortest bond.", "r²SCAN puts the magnetic metals Cr, Fe and Co too low in energy beside many of their compounds, so one that has been made can seem unstable, most of all where that element is among its competing phases.", "Plain r²SCAN's moments in the antiferromagnetic metals that we tested were about right where the measured ones are large, but 1 to 2 μB too high where those are about 2 μB or less. Plain r²SCAN also gives moments, small or large, to many metals that have no magnetic order."], "caution": "Some of these results are doubtful; see the notes after them.", "structure": {"cell": {"a": 2.758, "c": 6.582}, "sites": [["Co", "2g", 0, 0, 0.2641], ["Mo", "1c", 0.5, 0.5, 0], ["Ga", "1d", 0.5, 0.5, 0.5]], "relaxed_in": "r²SCAN", "starting_structure": "a calculated one from the Alexandria database"}, "values": {"magnetic_order": "antiferromagnetic", "kind_of_order_is_decided_in_this_method": true, "net_moment_μB_per_formula_unit": 0.0, "site_moments_μB": {"Co": [1.31, -1.31]}, "list_of_orders": [{"order": "the ground state's order (spins opposed in all of the Co–Co pairs at 2.76 Å, none at 3.11 Å and all at 3.48 Å)", "energy_meV_per_magnetic_atom": -130}, {"order": "spins opposed in all of the Co–Co pairs at 2.76 Å, none at 3.11 Å and none at 3.48 Å", "energy_meV_per_magnetic_atom": -106}, {"order": "spins opposed in all of the Co–Co pairs at 2.76 Å, all at 3.11 Å and all at 3.48 Å", "energy_meV_per_magnetic_atom": -81}, {"order": "spins opposed in none of the Co–Co pairs at 2.76 Å, none at 3.11 Å and all at 3.48 Å (0.7 μB on Co)", "energy_meV_per_magnetic_atom": -17.5}, {"order": "parallel spins (0.5 μB on Co)", "energy_meV_per_magnetic_atom": 0}]}, "ground_state": {"method": "r²SCAN", "program": "dft", "energy_above_hull_meV_per_atom": 65}, "notes_on_the_results": {"notes": ["By their coarse meshes of k-points, the list's energies can be several meV off.", "Spins are opposed in all of the Co–Co pairs at 2.76 Å and in none at 3.11 Å.", "This is the lowest state found from 21 collinear starts. The list's distances and energies, per Co, are from rougher runs with fewer k-points, on one structure close to the final one. With the two compared states relaxed and with the full k-points, this state lies 87 meV per Co below the state without moments. The list leaves out further states, from −8.5 up."]}}